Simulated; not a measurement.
{"formula": "K4I2O9", "space_group": "P6_3/mmc", "property": "large polarons", "method": {"name": "r²SCAN, by Fröhlich's model and Feynman's solution of it, from the band masses, the Born charges and the vibrations at Γ", "program": "dft", "known_error": "In our tests on six simple semiconductors and halides, the electrons' coupling lay within 20% of the value that follows from measurements in five (listed by Devreese, arXiv:cond-mat/0004497) and was half of it in CuCl (whose measured phonon we took from memory), and holes, edges of d or f bands and compounds of Pb, Bi or Po weren't tested."}, "notes": ["Spin–orbit coupling is left out. Where an edge is made of the levels of I, other than s levels, it can change that carrier's mass severalfold, and the other values change with the mass.", "Masses are in electron masses, at the polar phonons' energy from each band edge, and α is the Fröhlich coupling. The model leaves out short-range forces, which can trap a carrier whatever its α.", "The remaining notes are on the crystal's structure and ground state.", "The gap in r²SCAN is typically 20 to 30% too narrow, by our tests."], "caution": "Some of these results are doubtful; see the notes after them.", "structure": {"cell": {"a": 6.102, "c": 15.942}, "sites": [["K", "2a", 0, 0, 0], ["K", "2b", 0, 0, 0.25], ["K", "4f", "1/3", "2/3", 0.1104], ["I", "4f", "1/3", "2/3", 0.6595], ["O", "6h", 0.5315, 0.063, 0.25], ["O", "12k", 0.1828, 0.3656, 0.6066]], "relaxed_in": "r²SCAN", "starting_structure": "a measured one from the Crystallography Open Database"}, "values": {"electron_frohlich_coupling": null, "electron_polaron_binding_meV": null, "electron_polaron_mass_m_e": null, "hole_frohlich_coupling": null, "hole_polaron_binding_meV": null, "hole_polaron_mass_m_e": null, "mean_longitudinal_polar_phonon_meV": null}, "ground_state": {"method": "r²SCAN", "program": "dft", "energy_above_hull_meV_per_atom": 0, "magnetic_order": "none"}, "notes_on_the_results": {"notes": ["A vibration at Γ is imaginary, at 57i cm⁻¹, so the crystal would distort. That vibration's kinetic energy is 100% O.", "ε∞ is 2.59. What follows is for the undistorted crystal, and leaves out any vibration that stays imaginary with the long wave's own field. By the others, 1/ε∞ − 1/ε₀, as a mean over directions, is 0.298. The longitudinal polar modes that screen most lie between 7 and 102 meV. One mean stands for them only roughly. Of all this, only ε∞ counts as a value.", "Electrons, at Γ: the conductivity mass is 0.71, and α uses ⟨√m⟩² = 0.71. Summed over the polar modes, α is 6.23, and with a mean phonon of 27 meV the length √(ħ/2mω) is 14.2 Å. The polaron is bound by 187 meV, and its mass is 5.8. The polaron's binding and mass are unsure, since so strongly coupled a carrier may well trap itself and hop, which a large polaron's model doesn't describe. None of these numbers for the electrons counts as a value, since the crystal would distort.", "Holes, at Γ: the conductivity mass is 2.8, and α uses ⟨√m⟩² = 6.7, over 2 bands. Summed over the polar modes, α is 19.74, and with a mean phonon of 26 meV the length √(ħ/2mω) is 4.7 Å. The polaron is bound by 1150 meV, and its mass is 3800. With the band's anisotropy, the coupling is taken to add to the polaron's mass as α = 16.89 would in a round band. The bands' mixing, which is left out, would make the polaron heavier. By direction and band, the masses run from about 3.5 to 70 or more, so one mass stands for them only roughly. The polaron's binding and mass are unsure, since so strongly coupled a carrier may well trap itself and hop, which a large polaron's model doesn't describe. None of these numbers for the holes counts as a value, since the crystal would distort, and since their band is so far from a parabola that the fitted conductivity mass may be far too light."]}, "run_times": {"this_property": ["r²SCAN DFPT Γ-point phonons, permittivity and Born charges with their ground state (30 atoms, 50 k-points, further k-points of its own for the field's response): 2.4 min on 16 vCPUs (AMD EPYC).", "r²SCAN single point with band energies (30 atoms, 32 k-points, bands at 42 k-points): 18 s on 16 vCPUs (AMD EPYC).", "Together these used 43 vCPU-minutes."]}}